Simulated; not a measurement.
{"formula": "HfS2", "space_group": "P-3m1", "property": "Seebeck coefficient against doping and temperature", "of": {"carriers": "electrons"}, "method": {"name": "Boltzmann equation at a constant relaxation time, on HSE06's bands with spin–orbit coupling, as our own script fitted them to its levels and r²SCAN's", "program": "The DFT code and BoltzTraP2 26.3.1", "known_error": "In our only tests with gaps over 1 eV in r²SCAN, on three oxides and TiCoSb, whose gaps reach 2.2 eV, it fell short of all 14 measured coefficients, typically by a third."}, "notes": ["BoltzTraP2 interpolated the bands from 400 k-points that symmetry leaves distinct, and misses further points near the edges by about 2 meV.", "Each mass is that of one parabolic band with as many electrons and the same conductivity or Seebeck coefficient.", "The values without an axis are for grains of all orientations side by side.", "While one sign of carrier conducts, the coefficient depends on how the relaxation time changes with energy, and not on its length. The second set of values has scattering in proportion to the density of states, which in doped crystals missed measurements by more, nearly always falling short, and sometimes had the wrong sign.", "Doping only moves the Fermi level in the static crystal's bands, which is crude at 10²¹ per cm³. Phonon drag and polarons are left out, and whether the crystal can be so doped or so heated isn't calculated.", "The remaining notes are on the crystal's structure and ground state.", "The gap in r²SCAN+rVV10 is typically 20 to 30% too narrow, by our tests."], "caution": "Some of these results are doubtful; see the notes after them.", "structure": {"cell": {"a": 3.63, "c": 5.879}, "sites": [["Hf", "1a", 0, 0, 0], ["S", "2d", "1/3", "2/3", 0.2446]], "relaxed_in": "r²SCAN+rVV10", "starting_structure": "a calculated one from the Materials Project"}, "values": {"net_doping_per_cm3": [1e+18, 1e+19, 1e+20, 1e+21], "seebeck_coefficient_microvolt_per_K": {"300 K": [-605, -408, -221, -84], "600 K": [-708, -510, -315, -138], "900 K": [-758, -560, -363, -174]}, "seebeck_coefficient_with_scattering_by_density_of_states_microvolt_per_K": {"300 K": [-539, -342, -160, -56], "600 K": [-646, -448, -257, -108], "900 K": [-711, -513, -318, -147]}, "seebeck_coefficient_by_axis_microvolt_per_K": {"a": {"300 K": [-608, -411, -223, -86], "600 K": [-711, -513, -318, -140], "900 K": [-761, -563, -365, -175]}, "c": {"300 K": [-570, -373, -182, -31], "600 K": [-646, -448, -252, -74], "900 K": [-690, -492, -295, -109]}}, "conductivity_over_relaxation_time_1e18_per_ohm_m_s": {"300 K": [0.045, 0.44, 4.4, 43], "600 K": [0.043, 0.43, 4.3, 42], "900 K": [0.042, 0.42, 4.2, 41]}, "conductivity_over_relaxation_time_by_axis_1e18_per_ohm_m_s": {"a": {"300 K": [0.062, 0.62, 6.2, 62], "600 K": [0.061, 0.61, 6.1, 61], "900 K": [0.06, 0.6, 6.0, 59]}, "c": {"300 K": [0.0098, 0.097, 0.89, 4.4], "600 K": [0.0063, 0.063, 0.59, 3.7], "900 K": [0.0045, 0.045, 0.43, 3.1]}}, "undoped_seebeck_coefficient_microvolt_per_K": {"900 K": -178}, "undoped_seebeck_coefficient_with_scattering_by_density_of_states_microvolt_per_K": {"900 K": 191}, "undoped_seebeck_coefficient_by_axis_microvolt_per_K": {"a": {"900 K": -648}, "c": {"900 K": 991}}, "undoped_conductivity_over_relaxation_time_1e18_per_ohm_m_s": {"900 K": 0.00023}, "undoped_conductivity_over_relaxation_time_by_axis_1e18_per_ohm_m_s": {"a": {"900 K": 0.00025}, "c": {"900 K": 0.0002}}, "undoped_carriers_of_each_sign_per_cm3": {"900 K": 3100000000000000.0}, "fermi_level_above_the_conduction_band_bottom_eV": {"300 K": [-0.11, -0.05, 0.02, 0.14], "600 K": [-0.29, -0.17, -0.04, 0.12], "900 K": [-0.49, -0.31, -0.12, 0.09]}, "conductivity_mass_in_electron_masses": {"300 K": [0.63, 0.63, 0.64, 0.66], "600 K": [0.66, 0.66, 0.66, 0.68], "900 K": [0.68, 0.68, 0.68, 0.69]}, "seebeck_mass_in_electron_masses": {"300 K": [2.4, 2.4, 2.5, 2.9], "600 K": [2.6, 2.6, 2.7, 2.7], "900 K": [2.6, 2.6, 2.6, 2.5]}, "highest_power_factor_over_relaxation_time_1e10_W_per_m_K2_s": {"300 K": 31, "600 K": 79, "900 K": 120}, "doping_at_that_power_factor_per_cm3": {"300 K": 7e+20, "600 K": 9e+20, "900 K": 1e+21}, "seebeck_coefficient_at_that_power_factor_microvolt_per_K": {"300 K": -99, "600 K": -146, "900 K": -174}, "with_a_coefficient_of_at_least_100_microvolt_per_K": {"highest_power_factor_over_relaxation_time_1e10_W_per_m_K2_s": {"300 K": 31}, "doping_at_that_power_factor_per_cm3": {"300 K": 7e+20}, "seebeck_coefficient_at_that_power_factor_microvolt_per_K": {"300 K": -101}}, "gap_of_these_bands_eV": 1.84}, "ground_state": {"method": "r²SCAN+rVV10", "program": "dft", "energy_above_hull_meV_per_atom": 0, "magnetic_order": "none"}, "notes_on_the_results": {"notes": ["The bands are r²SCAN's, corrected by a fit to HSE06's own levels at 72 k-points. Near the edges the fit misses a point that is left out of it by about 3 meV, on average.", "The bands have a gap of 1.84 eV, against a gap of 1.34 eV in r²SCAN with spin–orbit coupling.", "Within 0.3 eV of their bottom, the conduction bands have minima at L (3 valleys). Valleys with a barrier of under 15 meV between them count as one.", "The undoped values hang on the gap, and the coefficient above all on the assumption that electrons and holes have the same relaxation time. At 900 K the two sets disagree even in its sign, so the bands alone don't settle it. At 900 K they hold only for a perfect crystal, since a real one's defects can outnumber so few carriers. At 900 K the coefficient can be tens of μV/K off, since the sums count no state over 18 kT from the Fermi level. At 300 and 600 K the gap is too wide for the sums to give them.", "The highest power factor is sought among the dopings of 10¹⁷ to 10²¹ per cm³ that give the coefficient the carriers' own sign, and leave the Fermi level within 0.5 eV of the gap. At 900 K it is still rising at one of those limits. At 300 K its coefficient is under 100 μV/K in size, so the carriers' own conduction of heat would leave a poor thermoelectric.", "The remaining notes are on the crystal's structure and ground state.", "Only estimates put some other structures of this formula higher, so one may still be lower. They rest on stored DFT results in the DFT code's r²SCAN, shifted by a fit to the scale of the DFT code's r²SCAN+rVV10. Only the shift depends on structures that a learned potential relaxed."]}, "run_times": {"this_property": ["r²SCAN single point, 2 runs (3 atoms): 2 s (196 k-points) and 3 s (700 k-points) on 4 vCPUs (AMD EPYC).", "r²SCAN single point with band energies, 2 runs (3 atoms, 196 k-points): 2 s (bands at 61 k-points) and 3 s (bands at 119 k-points) on 4 vCPUs (AMD EPYC).", "r²SCAN+SOC single point with band energies, 5 runs (3 atoms, 196 k-points): from 9 s (bands at 2 k-points) to 36 s (bands at 127 k-points) on 4 vCPUs, summing to 1.7 min.", "r²SCAN+SOC single point with band energies (3 atoms, 196 k-points, bands at 215 k-points): 8 s on 16 vCPUs (AMD EPYC).", "Gaussian-process model of a hybrid's correction to the bands, 3 runs: 2 to 3 s each on 4 vCPUs, summing to 7 s.", "HSE06+SOC single point with band energies, 2 runs (3 atoms, 144 k-points, light settings): 2.0 min (bands at 20 k-points) and 4.0 min (bands at 28 k-points) on 16 vCPUs (AMD EPYC).", "BoltzTraP2, band interpolation and Boltzmann transport (3 atoms, 5 bands, 400 irreducible k-points): 14 s on 4 vCPUs (AMD EPYC).", "BoltzTraP2, band interpolation and search for valleys (3 atoms, 5 bands, 400 irreducible k-points): 10 s on 4 vCPUs (AMD EPYC).", "Together these used 1.8 vCPU-hours."]}}